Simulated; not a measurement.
{"formula": "Tc2N", "space_group": "P6_3/mmc", "property": "optical response and colour of a metal", "method": {"name": "r²SCAN", "program": "dft", "known_error": "In our tests on 21 metals, its reflectance near 633 nm missed the measured one by 4 percentage points in the median, but by 19 to 28 in copper, TiN and AuAl₂, and in an earlier test by 38 in VN."}, "notes": ["The spectrum is that of independent particles, without local fields or spin–orbit coupling. The free electrons' damping isn't calculated, but taken as 0.1 eV. The transitions between bands are smeared by 0.1 eV, and their lifetimes, which would smooth peaks and dips, are left out.", "A reflectance is a flat surface's at normal incidence, and the colour is that of its mirror reflection in daylight. They and ε are means over polarisations. The film is free-standing and has that mean ε, and the sunlight is AM1.5G. The sphere is far smaller than the wavelength, and a value for a range is a mean over photon energy. The dip is the lowest clear local minimum from 390 to 750 nm, and its place is only rough.", "The lowest plasmon is taken as the first energy at which ε₁ rises through zero with an ε₂ under 2, or under 5 if that zero is sharp. The strongest peak of energy loss can lie far higher. Over 8 eV ε₁ often grazes zero, so the plasmon can be many eV wide, and another zero could have counted. Its energy hasn't been tested against measurement."], "values": {"unscreened_plasma_energy_of_free_electrons_eV": 5.35, "polarisation_of_plasmon_and_onset": "none, as they are those of the mean ε", "lowest_plasmon_eV": 12.25, "interband_onset_eV": null, "reflectance_percent": {"450 nm": 60, "550 nm": 56, "633 nm": 55, "650 nm": 55}, "permittivity_at_633_nm": {"ε1": 15, "ε2": 26}, "dip_in_reflectance": {"wavelength_nm": 740, "reflectance_percent": 53}, "interband_ε2": {"0.5 eV": 34, "0.75 eV": 32, "1 eV": 37, "1.25 eV": 32, "1.5 eV": 26, "2 eV": 26, "3 eV": 33, "5 eV": 20}, "colour_CIELAB": {"L*": 80, "a*": -1, "b*": -3, "C*": 4}, "sunlight_absorbed_by_an_opaque_piece_percent": 41, "daylight_through_a_10_nm_film_percent": 14, "width_of_hyperbolic_range_eV": 0.0, "absorption_of_a_small_sphere_in_water_um2_per_um3": {"400 to 700 nm": 7.0, "700 to 1350 nm": 4.0}, "mean_interband_ε2_from_800_to_2500_nm": 33}, "structure": {"cell": {"a": 2.82, "c": 9.696}, "sites": [["Tc", "4f", "1/3", "2/3", 0.6075], ["N", "2c", "1/3", "2/3", 0.25]], "relaxed_in": "r²SCAN", "starting_structure": "a calculated one from the Materials Project"}, "ground_state": {"method": "r²SCAN", "program": "dft", "energy_above_hull_meV_per_atom": 0, "magnetic_order": "none"}, "notes_on_the_results": {"notes": ["The free electrons' plasma energy is 5.35 eV (5.4 across c and 5.3 along c). The mean ε₁ first rises through zero at 0.87 eV, but with an ε₂ of 38 that is too damped to count as a plasmon. The lowest zero that is sharp, or has little loss, is the plasmon at 12.25 eV.", "Up to 8 eV, the mean ε₂ of the transitions between bands has a local peak of 34 at 2.8 eV. It is already over 1 at 0.3 eV, the lowest energy that is looked at, so no onset is given. A clear window, in which it stays under 1 just above the plasmon, is looked for only where the plasmon lies under 5 eV.", "At 633 nm, depending on the polarisation, it reflects 53% across c and 58% along c, a contrast of 4 points by the unrounded values.", "Between 0.5 and 5 eV, a small sphere of it in water absorbs with its most prominent peak at 1.01 eV, where its cross-section for each volume is 4.3 μm² per μm³ and ε is 0.57 + 18i for the polarisation that absorbs most. By 5 eV that cross-section has risen further, to 27. The sphere's plasmon needs ε₁ near −3.5 and a small ε₂.", "From 3.13 eV to 4.50 eV, ε₁ is negative for one polarisation and positive for another, and that is the widest of several such stretches. But to count as hyperbolic it has to be larger in size than ε₂ in both, and no such range is 0.05 eV wide. Within that stretch it comes nearest at 4.28 eV, where ε is −3.8 + 17i across c and 3.9 + 20i along c."]}, "run_times": {"this_property": ["r²SCAN single point with independent-particle optics (6 atoms, 1,125 k-points, 83 bands, k·p interpolation between the k-points): 92 s on 4 vCPUs (Intel Xeon Platinum 8259CL)."]}}